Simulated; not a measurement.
{"formula": "HfTaMoO6", "space_group": "P-31c", "property": "electric field gradients and quadrupole couplings", "method": {"name": "r²SCAN+U (U = 2.7 eV on Mo)", "program": "dft", "known_error": "In our tests on 74 crystals, none a known magnet or with a U, 83 quadrupole couplings lay typically 10% from the measured ones, but small ones can be far off, and in four salts with nearly degenerate d orbitals Fe's Mössbauer splittings were mostly 1.6 to 3 times too large."}, "notes": ["The gradients are for atoms at rest. Vzz is the tensor's principal value of largest size. A coupling is the size of eQVzz/h, for the isotope's tabulated quadrupole moment Q (Stone, IAEA, INDC(NDS)-0833, 2021).", "Spin–orbit coupling is left out, which can move the gradients at and beside Hf and Ta. In our tests it moved some heavy elements' by next to nothing, and Bi's in Bi₂Se₃ by over half.", "The gradients are those of the magnetic state, whose order, uneven filling of the orbitals or slight distortion can give a site a gradient or an asymmetry that the structure's symmetry forbids. Where it makes a site's atoms differ, the largest is given. An NQR line leaves out the hyperfine field of that order, which would split it.", "The remaining notes are on the crystal's structure and ground state.", "The gap in r²SCAN+U may be too narrow, but a U on Mo or W can also open a gap in a crystal that is really a metal.", "r²SCAN+U can choose the wrong magnetic order, or give one to a crystal that really has none."], "structure": {"cell": {"a": 5.299, "c": 8.934}, "sites": [["Hf", "2c", "1/3", "2/3", 0.25], ["Ta", "2d", "2/3", "1/3", 0.25], ["Mo", "2b", 0, 0, 0], ["O", "12i", 0.0133, 0.3512, 0.6315]], "relaxed_in": "r²SCAN+U (U = 2.7 eV on Mo)", "starting_structure": "a calculated one from the Alexandria database"}, "values": {"sites": {"Hf": {"Vzz_1e21_V_per_m2": 18.5, "asymmetry": 0.0, "isotope": "177Hf", "quadrupole_coupling_size_MHz": 1505, "highest_NQR_line_MHz": 322}, "Ta": {"Vzz_1e21_V_per_m2": 14.3, "asymmetry": 0.0, "isotope": "181Ta", "quadrupole_coupling_size_MHz": 1099, "highest_NQR_line_MHz": 235}, "Mo": {"Vzz_1e21_V_per_m2": 1.09, "asymmetry": 0.0, "isotope": "95Mo", "quadrupole_coupling_size_MHz": 0.579, "highest_NQR_line_MHz": 0.174}, "O": {"Vzz_1e21_V_per_m2": 4.21, "asymmetry": 0.47, "Vzz_axis": "towards a neighbouring Mo", "isotope": "17O", "quadrupole_coupling_size_MHz": 2.6, "highest_NQR_line_MHz": 0.751}}}, "ground_state": {"method": "r²SCAN+U", "program": "dft", "energy_above_hull_meV_per_atom": 101, "magnetic_order": "antiferromagnetic"}, "notes_on_the_results": {"notes": ["By Löwdin's projections, O's p orbital along the axis of Vzz holds 1.61 electrons, and the two across it 1.69 each on average. These counts move charge from anions to cations, so they compare only between sites with like neighbours, and to about 0.03 electron. So small an imbalance says little about the gradient."]}, "run_times": {"this_property": ["r²SCAN+U single point with electric field gradients (18 atoms, 245 k-points, spin-polarised): 26 s on 16 vCPUs (Intel Xeon).", "r²SCAN+U single point (18 atoms, 245 k-points, spin-polarised): 44 s on 16 vCPUs (AMD EPYC).", "Together these used 19 vCPU-minutes."]}}